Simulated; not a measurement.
{"formula": "TiFe2Ir", "space_group": "P4/mmm", "property": "plasma frequency and Fermi velocity", "method": {"name": "r²SCAN", "program": "The DFT code and BoltzTraP2 26.3.1", "known_error": "In our tests on 28 metals, its plasma frequencies missed the measured ones by 13% in the median and were mostly too high, most of all in the magnets Fe and FeSn, at 1.7 and 2.6 times the measured."}, "notes": ["BoltzTraP2 interpolated the bands from 330 irreducible k-points. The sums over the Fermi surface are at 300 K, without spin–orbit coupling. The plasma frequency is Drude's, unscreened. All electrons are taken to have one mean free path λ, which isn't calculated. Correlations that make electrons heavier are left out.", "These are the figures of the magnetic order that is given, and can change much with that order.", "The remaining notes are on the crystal's structure and ground state.", "r²SCAN puts the magnetic metals Cr, Fe and Co too low in energy beside many of their compounds, so one that has been made can seem unstable, most of all where that element is among its competing phases.", "r²SCAN can give a metal moments that are too large, or that the real one lacks, and can choose the wrong order."], "structure": {"cell": {"a": 3.625, "c": 4.094}, "sites": [["Ti", "1a", 0, 0, 0], ["Fe", "2e", 0, 0.5, 0.5], ["Ir", "1c", 0.5, 0.5, 0]], "relaxed_in": "r²SCAN", "starting_structure": "a calculated one from the Alexandria database"}, "values": {"plasma_frequency_eV": 3.76, "rms_fermi_velocity_1e5_m_per_s": 4.3, "resistivity_times_mean_free_path_1e-16_ohm_m2": 17.0, "lowest_plasma_frequency_eV": 3.61, "highest_plasma_frequency_eV": 3.84, "resistivity_times_mean_free_path_along_best_axis_1e-16_ohm_m2": 15.7, "resistivity_times_mean_free_path_along_worst_axis_1e-16_ohm_m2": 17.8, "spin_polarisation_of_current_percent": -48}, "ground_state": {"method": "r²SCAN", "program": "dft", "energy_above_hull_meV_per_atom": 106, "magnetic_order": "ferrimagnetic"}, "notes_on_the_results": {"notes": ["The plasma frequency is 3.84 eV in the ab plane and 3.61 along c, with a root mean square of 3.76.", "The resistivity times λ is 17.8 × 10⁻¹⁶ Ω m² in the ab plane and 15.7 along c, with a harmonic mean of 17.0.", "The mean plasma frequency is 1.92 eV for the majority spin and 3.24 eV for the minority spin, which add in squares. In these sums the two spins have 0.04 and 0.36 states per eV and atom, with root-mean-square velocities of 7.24 and 3.88 × 10⁵ m/s. With one relaxation time, the current's spin polarisation is 48%, in favour of the minority spin."]}, "run_times": {"this_property": ["r²SCAN single point with band energies (4 atoms, 3,718 k-points, bands at 135 k-points, spin-polarised): 36 s on 4 vCPUs (Intel Xeon).", "r²SCAN single point with band energies, 2 runs (4 atoms, 3,718 k-points, spin-polarised): 12 s (bands at 330 k-points) and 20 s (bands at 320 k-points) on 16 vCPUs (Intel Xeon).", "BoltzTraP2, band interpolation and Boltzmann transport, 2 runs (4 atoms, 12 bands): 18 s (330 irreducible k-points) and 21 s (135 irreducible k-points) on 4 vCPUs (AMD EPYC).", "Together these used 14 vCPU-minutes."]}}